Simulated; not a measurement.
{"material": "amorphous SiO₂/largely crystalline HfO₂ with an oxide layer of 75% Lu and 25% Ga", "family": "dipole layers between amorphous silica and largely crystalline hafnia", "design": {"dopant": "Ga", "codopant": "Lu", "share": 75}, "added_cations_1e14_per_cm2": {"Ga": 1.81, "Lu": 5.44}, "method": "Learned potentials made this structure. NEP89 quenched the two films, and PET-MAD relaxed them, and then, with every mass set to 25 u, melted the middle of the stack at 5000 K, held it at 3200 K for 4.5 ps, cooled it to 1400 K in 9 ps and then to 100 K, and relaxed it. r²SCAN at 500 eV (PAW, Γ point, dipole correction) then relaxed it for up to 12 steps, towards 0.12 eV/Å. Atoms tagged 0 stayed where the potentials put them, and those tagged 2 moved as one body. The undoped stacks' and crystalline oxides' values were calculated beforehand in the DFT code, with the same PAW files. A threshold shift is the vacuum step of a blank, which is the same stack with a layer of HfO₂, less this stack's.", "check_against_measurements": "This method missed its check: for six elements, differences between mean shifts were 0.32 V off, where 0.25 was allowed and predicting no change gives 0.44. That supports a large change's direction, and not its size. The other quantities are unchecked. No measured shift was compared for Ga. No measured shift was compared for Lu.", "limits": "There is no silicon channel, gate metal or fixed charge, and the layer was put at the interface by hand. The potentials have no explicit long-range electrostatics. PET-MAD's energies favour large dipoles more than r²SCAN's do, so it probably exaggerates differences between layers. The slab's free faces can set its gap. The melt's height is fixed by an assumed volume for each oxide, which the added thickness mostly repeats.", "note": "This is one small glass. Its step scatters from glass to glass by 0.6 to 1.2 V, depending on the layer, so only the mean of many is a prediction. A state's shares are as the DFT code divides it among the atoms, and another division would give other shares.", "zero_of_the_shifts": "The blank only adds HfO₂ to HfO₂, which should shift nothing, yet its vacuum step lies 0.26 ± 0.05 V from that of the stack with no layer, for an unknown cause. So the zero of these shifts is unsure by about that much, and those from the blank were mostly more negative than the measured ones. This layer's mean shift is negative from the blank and positive from the stack with no layer, so the calculation doesn't show which way it moves a threshold.", "threshold_shift_of_all_cells_V": {"mean": -0.138, "standard_error": 0.07, "cells": 128, "mean_from_the_stack_with_no_layer": 0.127}, "r2SCAN": {"vacuum_step_hafnia_less_silica_eV": -1.567, "slab_gap_eV": 4.153, "highest_filled_state_shares": {"O": 0.92, "Si": 0.02, "Hf": 0.0, "Lu": 0.06, "Ga": 0.0}, "lowest_empty_state_shares": {"O": 0.39, "Si": 0.0, "Hf": 0.61, "Lu": 0.0, "Ga": 0.0}, "threshold_shift_V": -0.052, "largest_force_left_eV_per_angstrom": 0.053, "dopants": {"Ga": {"effective_coordination_number": 4.45, "oxygen_bond_angstrom": 1.876, "share_of_its_oxygens_on_Si": 0.56, "share_of_its_oxygens_on_Hf": 0.33}, "Lu": {"effective_coordination_number": 4.87, "oxygen_bond_angstrom": 2.19, "share_of_its_oxygens_on_Si": 0.7, "share_of_its_oxygens_on_Hf": 0.26}}, "Si_O_Si_bridges": 39, "oxygens_on_one_Si": 19, "O_O_bonds": 0}, "structure_from_the_learned_potentials": {"cell_angstrom": [10.5, 10.5, 29.0], "elements": "O O O O O O Si Si O Si Si O Si Si O O O Si O O O O O Si O Si O O O O O O Si O O Si Si Si O Si O O O O Si O O O Si O O Si Si Si O Si O O O Si O Si O O O Si O O O Si O O O Hf O Hf O O Hf O O O O O Hf Hf O O O O O O Hf O Hf O O O O Hf O O O O O O Hf Hf Hf Hf O O Hf O O O Hf Hf O O O Hf O O O Hf Hf Hf O Hf O O O Hf Hf O O Hf O O O O O Hf O O Lu Lu O O Lu Lu Ga O Lu O O O Ga Lu O O O O", "tags": "01001011010111000000111110000110010111011001010100001110001000111111111121122112221212221211211211112221111212112222212221212222212112111211211111111111111111111111", "positions_angstrom": [[6.141, 8.973, 7.366], [1.76, 3.245, 10.273], [9.391, 1.949, 9.126], [10.166, 5.298, 6.32], [1.031, 7.793, 9.913], [6.963, 2.756, 8.478], [8.34, 3.198, 9.242], [10.208, 0.866, 14.772], [1.742, 6.793, 5.548], [4.335, 8.679, 10.552], [8.683, 5.002, 6.926], [8.732, 0.692, 11.217], [9.036, 5.302, 15.174], [4.147, 0.262, 14.581], [5.403, 3.307, 6.52], [3.148, 7.397, 7.724], [1.824, 9.548, 8.049], [3.17, 6.574, 6.32], [3.683, 3.306, 8.498], [4.172, 9.455, 9.115], [5.658, 8.922, 11.462], [9.819, 4.132, 16.002], [10.148, 2.948, 12.06], [3.392, 3.159, 10.088], [4.217, 7.076, 10.284], [0.199, 6.823, 6.07], [8.494, 9.266, 6.642], [4.538, 7.1, 5.591], [6.724, 8.22, 5.07], [3.738, 1.707, 10.861], [1.786, 5.342, 18.095], [7.877, 6.436, 6.704], [0.592, 8.653, 8.636], [1.335, 0.944, 11.548], [10.077, 9.801, 9.119], [9.02, 0.441, 9.587], [0.317, 7.115, 11.193], [7.797, 1.648, 16.622], [7.638, 0.006, 8.88], [5.968, 8.636, 13.07], [9.387, 1.293, 16.186], [3.407, 5.007, 6.571], [8.854, 4.558, 8.499], [10.406, 5.542, 11.007], [5.357, 8.448, 6.009], [6.531, 5.862, 10.704], [4.016, 9.436, 6.351], [3.159, 9.494, 11.368], [8.147, 7.855, 5.86], [7.968, 3.675, 6.24], [6.979, 1.038, 6.532], [7.304, 10.127, 7.353], [2.926, 0.539, 11.747], [5.1, 5.702, 10.038], [4.744, 1.761, 14.822], [4.506, 4.257, 7.487], [0.11, 7.644, 7.472], [5.345, 5.358, 8.4], [7.524, 8.832, 13.358], [3.329, 9.028, 7.799], [9.567, 7.525, 5.092], [6.842, 2.643, 6.868], [8.146, 3.401, 10.833], [7.27, 2.728, 12.965], [3.106, 0.672, 13.356], [8.618, 2.209, 12.189], [4.219, 4.439, 10.687], [1.604, 10.403, 18.254], [9.337, 7.772, 11.47], [1.157, 2.567, 11.63], [1.216, 7.126, 12.527], [2.056, 3.288, 12.784], [10.318, 3.602, 23.928], [3.205, 9.089, 17.583], [10.396, 7.885, 20.14], [10.316, 10.293, 22.402], [5.066, 9.174, 22.115], [6.819, 5.275, 20.303], [5.049, 6.664, 19.82], [5.066, 6.452, 21.916], [5.067, 3.923, 22.106], [6.814, 3.603, 23.925], [5.106, 2.719, 18.291], [8.566, 9.178, 22.11], [5.023, 1.2, 19.739], [6.816, 5.041, 22.396], [10.319, 6.409, 23.868], [10.314, 1.159, 23.879], [6.858, 2.586, 20.165], [1.565, 9.173, 22.111], [8.137, 5.45, 18.171], [3.282, 5.285, 20.245], [1.565, 7.7, 23.499], [3.347, 0.107, 20.339], [3.409, 4.019, 18.487], [8.567, 3.928, 22.113], [7.208, 2.867, 15.8], [7.462, 5.621, 15.484], [8.798, 7.982, 18.162], [6.882, 9.352, 18.151], [5.074, 1.202, 21.918], [8.566, 6.455, 21.913], [3.313, 8.849, 23.93], [6.824, 0.084, 20.116], [1.268, 7.941, 17.933], [9.737, 6.657, 15.839], [6.744, 3.952, 18.692], [1.566, 2.454, 23.504], [8.63, 6.585, 19.809], [5.066, 7.702, 23.502], [6.681, 7.798, 19.642], [0.963, 1.856, 15.119], [10.318, 5.039, 22.396], [3.317, 6.406, 23.871], [1.571, 6.45, 21.913], [10.314, 8.85, 23.926], [3.316, 10.287, 22.401], [10.376, 9.242, 18.714], [6.816, 6.409, 23.87], [6.817, 8.851, 23.928], [8.567, 1.208, 21.918], [1.645, 1.202, 19.835], [1.568, 3.921, 22.109], [8.126, 2.466, 18.038], [3.318, 3.6, 23.927], [3.317, 5.039, 22.397], [8.565, 7.705, 23.498], [5.068, 2.455, 23.5], [3.319, 1.158, 23.871], [8.52, 1.362, 19.791], [1.562, 1.201, 21.921], [3.437, 7.744, 19.338], [6.486, 7.851, 16.791], [6.816, 10.293, 22.403], [0.376, 2.775, 16.914], [8.713, 10.403, 18.438], [6.911, 0.338, 16.723], [8.567, 2.455, 23.505], [4.92, 10.026, 18.37], [10.342, 0.134, 20.323], [6.821, 1.16, 23.879], [3.411, 10.217, 15.906], [2.38, 3.092, 16.951], [1.545, 6.574, 19.71], [3.116, 2.565, 19.799], [0.158, 2.297, 18.871], [2.981, 3.172, 14.754], [1.474, 6.505, 16.3], [9.205, 1.214, 13.52], [10.436, 9.808, 14.568], [0.884, 5.112, 13.024], [9.286, 9.502, 12.775], [8.054, 6.848, 16.856], [1.936, 5.076, 14.851], [5.251, 6.415, 15.41], [4.867, 4.352, 14.734], [9.271, 5.2, 13.578], [5.21, 9.764, 13.959], [6.102, 2.999, 14.385], [8.34, 5.618, 11.611], [5.454, 7.199, 13.558], [3.45, 7.444, 16.381], [10.301, 5.395, 20.224], [5.088, 5.297, 18.25]]}, "structure_after_r2SCAN": {"cell_angstrom": [10.5, 10.5, 29.0], "elements": "O O O O O O Si Si O Si Si O Si Si O O O Si O O O O O Si O Si O O O O O O Si O O Si Si Si O Si O O O O Si O O O Si O O Si Si Si O Si O O O Si O Si O O O Si O O O Si O O O Hf O Hf O O Hf O O O O O Hf Hf O O O O O O Hf O Hf O O O O Hf O O O O O O Hf Hf Hf Hf O O Hf O O O Hf Hf O O O Hf O O O Hf Hf Hf O Hf O O O Hf Hf O O Hf O O O O O Hf O O Lu Lu O O Lu Lu Ga O Lu O O O Ga Lu O O O O", "tags": "01001011010111000000111110000110010111011001010100001110001000111111111121122112221212221211211211112221111212112222212221212222212112111211211111111111111111111111", "positions_angstrom": [[6.141, 8.973, 7.366], [1.764, 3.186, 10.206], [9.391, 1.949, 9.126], [10.166, 5.298, 6.32], [1.1, 7.818, 9.902], [6.963, 2.756, 8.478], [8.342, 3.193, 9.234], [10.335, 0.914, 14.72], [1.742, 6.793, 5.548], [4.394, 8.689, 10.546], [8.683, 5.002, 6.926], [8.767, 0.675, 11.208], [9.082, 5.352, 15.062], [4.299, 0.323, 14.516], [5.403, 3.307, 6.52], [3.148, 7.397, 7.724], [1.824, 9.548, 8.049], [3.17, 6.574, 6.32], [3.683, 3.306, 8.498], [4.172, 9.455, 9.115], [5.763, 8.931, 11.387], [9.905, 4.221, 15.899], [10.185, 2.932, 12.005], [3.401, 3.158, 10.076], [4.237, 7.088, 10.291], [0.199, 6.823, 6.07], [8.494, 9.266, 6.642], [4.538, 7.1, 5.591], [6.724, 8.22, 5.07], [3.786, 1.716, 10.833], [1.868, 5.397, 17.96], [7.877, 6.436, 6.704], [0.592, 8.653, 8.636], [1.394, 0.924, 11.566], [10.077, 9.801, 9.119], [9.023, 0.438, 9.578], [0.358, 7.126, 11.152], [7.936, 1.752, 16.511], [7.638, 0.006, 8.88], [6.077, 8.688, 13.001], [9.526, 1.393, 16.117], [3.407, 5.007, 6.571], [8.854, 4.558, 8.499], [10.505, 5.547, 10.945], [5.357, 8.448, 6.009], [6.527, 5.837, 10.696], [4.016, 9.436, 6.351], [3.257, 9.509, 11.415], [8.147, 7.855, 5.86], [7.968, 3.675, 6.24], [6.979, 1.038, 6.532], [7.304, 10.127, 7.353], [3.001, 0.562, 11.741], [5.093, 5.702, 10.032], [4.869, 1.81, 14.842], [4.506, 4.257, 7.487], [0.11, 7.644, 7.472], [5.345, 5.358, 8.4], [7.646, 8.805, 13.298], [3.329, 9.028, 7.799], [9.567, 7.525, 5.092], [6.842, 2.643, 6.868], [8.17, 3.401, 10.822], [7.31, 2.648, 12.93], [3.225, 0.775, 13.336], [8.667, 2.186, 12.162], [4.192, 4.458, 10.68], [1.722, 10.472, 18.128], [9.366, 7.765, 11.369], [1.189, 2.548, 11.584], [1.188, 7.188, 12.531], [2.102, 3.31, 12.697], [10.432, 3.723, 23.786], [3.307, 9.148, 17.487], [10.496, 7.989, 20.021], [10.43, 10.413, 22.26], [5.181, 9.295, 21.973], [6.924, 5.381, 20.16], [5.178, 6.751, 19.675], [5.18, 6.573, 21.774], [5.181, 4.043, 21.964], [6.929, 3.724, 23.783], [5.234, 2.816, 18.168], [8.68, 9.298, 21.967], [5.135, 1.298, 19.601], [6.93, 5.162, 22.254], [10.433, 6.529, 23.725], [10.428, 1.28, 23.737], [6.988, 2.705, 20.038], [1.68, 9.293, 21.968], [8.248, 5.553, 18.032], [3.404, 5.382, 20.096], [1.68, 7.821, 23.357], [3.461, 0.204, 20.199], [3.534, 4.108, 18.342], [8.681, 4.048, 21.971], [7.343, 2.994, 15.72], [7.523, 5.698, 15.395], [8.927, 8.066, 18.01], [6.981, 9.459, 18.006], [5.188, 1.322, 21.776], [8.68, 6.576, 21.771], [3.428, 8.969, 23.787], [6.928, 0.198, 19.991], [1.37, 7.997, 17.833], [9.807, 6.732, 15.648], [6.867, 4.047, 18.545], [1.68, 2.574, 23.362], [8.741, 6.689, 19.662], [5.18, 7.822, 23.36], [6.794, 7.903, 19.508], [1.082, 1.926, 15.023], [10.433, 5.16, 22.254], [3.431, 6.526, 23.729], [1.685, 6.57, 21.771], [10.429, 8.97, 23.784], [3.43, 10.407, 22.259], [10.482, 9.333, 18.591], [6.93, 6.53, 23.728], [6.931, 8.971, 23.786], [8.682, 1.328, 21.776], [1.766, 1.295, 19.691], [1.682, 4.041, 21.967], [8.254, 2.557, 17.93], [3.432, 3.721, 23.784], [3.432, 5.159, 22.254], [8.68, 7.826, 23.356], [5.182, 2.576, 23.358], [3.433, 1.279, 23.728], [8.635, 1.461, 19.664], [1.677, 1.321, 21.779], [3.559, 7.833, 19.22], [6.578, 7.943, 16.68], [6.931, 10.413, 22.261], [0.519, 2.903, 16.798], [8.81, 10.482, 18.339], [7.05, 0.438, 16.581], [8.681, 2.575, 23.363], [5.036, 10.117, 18.244], [10.467, 0.241, 20.184], [6.935, 1.281, 23.736], [3.551, 10.215, 15.798], [2.534, 3.144, 16.832], [1.651, 6.655, 19.563], [3.236, 2.663, 19.657], [0.294, 2.4, 18.734], [3.087, 3.19, 14.648], [1.559, 6.583, 16.162], [9.305, 1.207, 13.483], [10.572, 9.85, 14.57], [0.933, 5.125, 12.972], [9.432, 9.472, 12.753], [8.16, 6.961, 16.707], [2.027, 5.097, 14.779], [5.311, 6.449, 15.364], [4.956, 4.403, 14.629], [9.29, 5.183, 13.472], [5.393, 9.911, 13.824], [6.188, 3.043, 14.335], [8.388, 5.634, 11.497], [5.476, 7.302, 13.53], [3.537, 7.483, 16.307], [10.408, 5.491, 20.08], [5.206, 5.402, 18.078]]}, "run_times": ["melt and quench of 2 cells with the learned potential PET-MAD, 64 runs (164 atoms): 2,304 to 6,166 s each on 4 vCPUs (AMD EPYC, Intel Xeon).", "r²SCAN relaxation, 128 runs (164 atoms): 111 to 1,505 s each on 16 vCPUs (AMD EPYC, Intel Xeon).", "HSE06 single point, 4 runs (164 atoms): 470 to 1,416 s each on 16 vCPUs (AMD EPYC, Intel Xeon)."]}